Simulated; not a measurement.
{"formula": "Sc2Rh5B4", "space_group": "Fmmm", "property": "Bader charges", "method": {"name": "r²SCAN, with Bader's analysis of the density", "program": "our DFT code", "known_error": "In our tests on over 100 crystals, our DFT code's and VASP's mean charges of an element differed by 0.01 e in the median, and by about 0.3 e at most, in perchlorates, where our DFT code's match a calculation with all the electrons."}, "notes": ["Sites are numbered by element in the order of the structure's list, and are given only where an element's atoms differ by 0.05 e or more.", "A Bader charge is not an oxidation state: in a salt it's usually smaller, and in an alloy it also counts how the atoms share the space.", "Our own script averages the atoms' charges, and gives any maximum of the density on a bond between two like atoms of a non-metal or metalloid to those atoms.", "Electrons between the atoms, as in an electride, count as an atom's unless the density has a maximum there."], "structure": {"cell": {"a": 5.348, "b": 9.396, "c": 11.193}, "sites": [["Sc", "8i", 0, 0, 0.3604], ["Rh", "4a", 0, 0, 0], ["Rh", "8e", 0.25, 0.25, 0], ["Rh", "8f", 0.25, 0.25, 0.25], ["B", "16m", 0, 0.1504, 0.1362]], "relaxed_in": "r²SCAN", "starting_structure": "a calculated one from the Alexandria database"}, "values": {"mean_charges_e": {"Sc": 1.69, "Rh": -0.62, "B": -0.07}, "charges_of_unlike_sites_e": {"Rh1": -0.76, "Rh2": -0.41, "Rh3": -0.77}, "mean_basin_volumes_Å3": {"Sc": 11.3, "Rh": 16.8, "B": 8.5}}, "ground_state": {"method": "r²SCAN", "program": "our DFT code", "energy_above_hull_meV_per_atom": 47, "magnetic_order": "none"}, "run_times": {"this_property": ["Our DFT code, r²SCAN single point with Bader charges (11 atoms, 9×9×9 k-mesh): 13 s on 16 vCPUs (AMD EPYC)."]}}